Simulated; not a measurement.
{"formula": "InSI", "space_group": "P2_1/c", "property": "effective masses", "method": {"name": "r²SCAN+rVV10 without spin–orbit coupling or phonons, as the bare bands' conductivity masses, averaged over each edge's carriers at 300 K", "program": "Our DFT code and BoltzTraP2 26.3.1", "known_error": "In our tests against HSE06 with spin–orbit coupling, r²SCAN's mean masses were 8% off for the electrons of 12 semiconductors and 13% off for the holes of nine, which were mostly too light."}, "notes": ["The layers lie in the bc plane.", "A carrier's mass is the harmonic mean over directions.", "The distance to the next band is the least at one k-point, among the states within 0.1 eV of the edge.", "Spin–orbit coupling on its heavy atoms can change the masses markedly.", "Coordinates of k are in the reciprocal axes of the conventional cell.", "The remaining notes are on the crystal's structure and ground state.", "The gap in r²SCAN+rVV10 is typically 20 to 30% too narrow, by our tests.", "With spin–orbit coupling a gap in r²SCAN+rVV10 is usually too narrow, so it needn't be nearer the real one than the gap without."], "structure": {"cell": {"a": 7.727, "b": 7.28, "c": 7.476, "beta": 114.25}, "sites": [["In", "4e", 0.0756, 0.1686, 0.3688], ["S", "4e", 0.1357, 0.6671, 0.9322], ["I", "4e", 0.3564, 0.1253, 0.146]], "relaxed_in": "r²SCAN+rVV10", "starting_structure": "a calculated one, made by putting other elements into a structure from the Materials Project or the Crystallography Open Database and relaxing it with the learned potential PET-OMat"}, "values": {"electron_mass_mₑ": 0.31, "electron_masses_by_direction_mₑ": {"at 7° from the normal to the ab plane": 0.27, "along b": 0.33, "at 7° from a": 0.34}, "electron_mass_within_layers_mₑ": 0.3, "electron_density_of_states_mass_mₑ": 0.29, "effective_density_of_conduction_states_at_300_K_per_cm3": 3.9e+18, "conduction_bottom_at": "Γ", "distance_to_the_next_conduction_band_eV": 0.06, "hole_mass_mₑ": 1.8, "hole_masses_by_direction_mₑ": {"at 8° from [10−1]": 1.1, "along b": 2.1, "at 6° from [101]": 3.8}, "hole_mass_within_layers_mₑ": 1.6, "hole_density_of_states_mass_mₑ": 5.5, "effective_density_of_valence_states_at_300_K_per_cm3": 3.2e+20, "valence_top_at": "near k = (0.12, 0.14, −0.18)", "distance_to_the_next_valence_band_eV": 0.0}, "ground_state": {"method": "r²SCAN+rVV10", "program": "our DFT code", "energy_above_hull_meV_per_atom": 25, "magnetic_order": "none"}, "repeats": [{"of": "a calculation of effective masses", "report": ["Carrier masses, on the structure that our DFT code relaxed, by BoltzTraP2 on VASP's bands in r²SCAN+rVV10 without spin–orbit coupling, whose gap is 2.37 eV. They are averaged over the carriers in all of a band edge's valleys at 300 K, with one relaxation time. Below, k is in the reciprocal axes of the conventional cell.", "Electrons, whose edge lies at Γ: 0.26 mₑ at 7° from the normal to the ab plane and 0.33 across that direction, with a harmonic mean of 0.30. Within the layers the mass runs from 0.28 mₑ along c to 0.33 along b, with a harmonic mean of 0.30. Their density-of-states mass, with all bands and valleys, is 0.29 mₑ. At the edge's own wavevector, the next band lies 0.15 eV higher. Among the states within 0.1 eV of the edge, that vertical distance falls to about 0.06 eV.", "Holes, whose edge lies at a point near k = (0.11, 0.14, −0.18): 1.07 mₑ at 8° from [10−1], 2.14 along b and 3.78 at 6° from [101], with a harmonic mean of 1.80. Within the layers the mass runs from 1.24 mₑ along c to 2.14 along b, with a harmonic mean of 1.57. Their band comes within 0.02 eV of that edge at Γ, where the gap counts as direct. Their density-of-states mass, with all bands and valleys, is 5.43 mₑ. At the edge's own wavevector, the next band lies 0.08 eV lower. Among the states within 0.1 eV of the edge, that vertical distance falls to zero.", "Each run chooses its own uniform k-mesh, which here has 150 points, so part of any difference from another run may be the mesh's."], "run_times": {"this_calculation": ["BoltzTraP2, band interpolation and Boltzmann transport (12 atoms, 8 bands, 819 irreducible k-points): 30 s on 4 vCPUs (Intel Xeon)."]}}], "notes_on_the_results": {"notes": ["The valence band comes within 0.02 eV of its top at Γ too."]}, "run_times": {"this_property": ["Our DFT code, r²SCAN+rVV10 single point with band energies, 6 runs (12 atoms, 24 k-points): from 13 s (bands at 48 k-points) to 38 s (bands at 260 k-points) on 16 vCPUs (Intel Xeon), summing to 2.4 min.", "Our DFT code, r²SCAN+rVV10 single point with band energies (12 atoms, 24 k-points, bands at 1 k-point): 13 s on 4 vCPUs (Intel Xeon).", "BoltzTraP2, band interpolation and Boltzmann transport (12 atoms, 8 bands, 819 irreducible k-points): 23 s on 4 vCPUs (AMD EPYC).", "Together these used 41 vCPU-minutes."]}}